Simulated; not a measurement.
{"material": "amorphous SiO₂/largely crystalline HfO₂ with an oxide layer of 75% In and 25% Ca", "family": "dipole layers between amorphous silica and largely crystalline hafnia", "design": {"dopant": "Ca", "codopant": "In", "share": 75}, "added_cations_1e14_per_cm2": {"Ca": 1.81, "In": 5.44}, "method": "Learned potentials made this structure. NEP89 quenched the two films, and PET-MAD relaxed them, and then, with every mass set to 25 u, melted the middle of the stack at 5000 K, held it at 3200 K for 4.5 ps, cooled it to 1400 K in 9 ps and then to 100 K, and relaxed it. r²SCAN at 500 eV (PAW, Γ point, dipole correction) then relaxed it for up to 12 steps, towards 0.12 eV/Å. Atoms tagged 0 stayed where the potentials put them, and those tagged 2 moved as one body. The undoped stacks' and crystalline oxides' values were calculated beforehand in the DFT code, with the same PAW files. A threshold shift is the vacuum step of a blank, which is the same stack with a layer of HfO₂, less this stack's.", "check_against_measurements": "This method missed its check: for six elements, differences between mean shifts were 0.32 V off, where 0.25 was allowed and predicting no change gives 0.44. That supports a large change's direction, and not its size. The other quantities are unchecked. No measured shift was compared for Ca. No measured shift was compared for In.", "limits": "There is no silicon channel, gate metal or fixed charge, and the layer was put at the interface by hand. The potentials have no explicit long-range electrostatics. PET-MAD's energies favour large dipoles more than r²SCAN's do, so it probably exaggerates differences between layers. The slab's free faces can set its gap. The melt's height is fixed by an assumed volume for each oxide, which the added thickness mostly repeats.", "note": "This is one small glass. Its step scatters from glass to glass by 0.6 to 1.2 V, depending on the layer, so only the mean of many is a prediction. A state's shares are as the DFT code divides it among the atoms, and another division would give other shares.", "zero_of_the_shifts": "The blank only adds HfO₂ to HfO₂, which should shift nothing, yet its vacuum step lies 0.26 ± 0.05 V from that of the stack with no layer, for an unknown cause. So the zero of these shifts is unsure by about that much, and those from the blank were mostly more negative than the measured ones.", "threshold_shift_of_all_cells_V": {"mean": -0.485, "standard_error": 0.079, "cells": 127, "mean_from_the_stack_with_no_layer": -0.219}, "r2SCAN": {"vacuum_step_hafnia_less_silica_eV": -1.577, "slab_gap_eV": 2.501, "highest_filled_state_shares": {"Si": 0.02, "O": 0.94, "Hf": 0.0, "In": 0.01, "Ca": 0.02}, "lowest_empty_state_shares": {"Si": 0.03, "O": 0.47, "Hf": 0.0, "In": 0.48, "Ca": 0.01}, "threshold_shift_V": 0.097, "largest_force_left_eV_per_angstrom": 0.283, "dopants": {"Ca": {"effective_coordination_number": 5.27, "oxygen_bond_angstrom": 2.392, "share_of_its_oxygens_on_Si": 0.58, "share_of_its_oxygens_on_Hf": 0.33}, "In": {"effective_coordination_number": 4.84, "oxygen_bond_angstrom": 2.111, "share_of_its_oxygens_on_Si": 0.57, "share_of_its_oxygens_on_Hf": 0.38}}, "Si_O_Si_bridges": 39, "oxygens_on_one_Si": 18, "O_O_bonds": 0}, "structure_from_the_learned_potentials": {"cell_angstrom": [10.5, 10.5, 29.0], "elements": "Si O Si O O O O O O Si O O Si O O O Si O O O Si O O O Si O O O O O Si O Si Si Si Si Si Si O O O O O Si Si O O O Si O O Si O Si Si O O Si O Si O O O O Si O O O O O Si O O Hf O O O O O O O O Hf Hf O Hf O O Hf O O O O O O O O O Hf Hf Hf Hf Hf Hf Hf O Hf O O O O O Hf Hf Hf Hf O O O Hf O O O Hf O O O Hf O O O O O Hf Hf O O O O Hf O Hf O O In O Ca O In O O O In O In Ca In O O In O O O", "tags": "0010100110000100011111110000010100001110001101101101011001100100011011102112212211121121212121122212121112211112112122112222112222121221121212211111111111111111111", "positions_angstrom": [[4.132, 8.754, 5.935], [2.688, 8.373, 5.233], [8.243, 1.634, 14.089], [7.721, 10.191, 6.296], [9.314, 1.804, 15.289], [3.812, 10.216, 6.542], [1.936, 1.716, 6.053], [3.745, 2.847, 10.224], [4.736, 8.855, 11.781], [5.612, 3.394, 6.646], [0.353, 2.418, 8.143], [10.269, 0.332, 6.649], [8.254, 7.881, 8.47], [9.141, 2.968, 10.283], [8.756, 3.938, 7.905], [3.432, 5.638, 8.353], [9.342, 2.672, 8.736], [0.022, 4.226, 14.419], [8.812, 6.41, 13.818], [5.382, 1.236, 9.711], [10.271, 5.642, 13.673], [6.142, 3.661, 10.929], [6.824, 2.094, 14.818], [1.59, 6.338, 10.194], [0.407, 1.832, 6.604], [3.043, 1.366, 8.322], [9.001, 9.326, 8.453], [4.945, 4.82, 6.223], [0.233, 7.231, 5.554], [10.085, 7.776, 11.421], [9.237, 6.753, 5.993], [3.481, 8.036, 9.637], [8.638, 3.799, 6.278], [2.546, 6.866, 8.978], [3.883, 5.871, 6.798], [1.753, 7.31, 6.08], [1.027, 7.207, 11.559], [10.416, 6.189, 16.493], [3.097, 0.056, 10.612], [9.83, 2.774, 5.777], [2.514, 5.866, 5.903], [5.71, 3.415, 8.251], [9.586, 4.914, 12.061], [5.442, 4.187, 12.341], [7.04, 8.724, 6.077], [6.414, 5.316, 16.231], [8.054, 0.147, 13.487], [8.46, 1.379, 8.258], [5.394, 2.897, 9.742], [0.676, 2.786, 11.896], [4.424, 7.41, 6.823], [5.264, 1.898, 14.451], [5.634, 8.903, 5.272], [3.136, 3.156, 16.228], [9.672, 3.262, 11.822], [9.16, 6.843, 7.616], [8.917, 5.226, 5.565], [3.723, 1.241, 9.755], [7.765, 7.301, 9.879], [3.354, 1.25, 6.754], [6.888, 8.104, 7.598], [8.119, 4.896, 20.036], [7.098, 3.296, 5.981], [4.581, 2.198, 6.242], [8.854, 0.055, 7.408], [4.945, 2.882, 13.184], [4.124, 5.108, 11.941], [1.863, 7.658, 7.7], [4.298, 2.113, 15.737], [6.402, 5.275, 13.025], [3.363, 8.991, 10.945], [8.114, 7.74, 5.33], [9.251, 1.528, 23.713], [6.967, 1.489, 18.479], [5.88, 3.137, 18.08], [6.442, 1.525, 23.763], [9.252, 5.03, 23.71], [5.448, 5.244, 19.254], [1.512, 3.276, 21.951], [4.007, 8.526, 23.714], [8.134, 8.604, 20.092], [10.461, 7.275, 17.69], [1.697, 8.603, 18.256], [0.046, 10.275, 23.34], [8.576, 2.606, 12.834], [4.492, 3.311, 19.588], [4.002, 1.533, 23.709], [8.391, 3.033, 17.938], [7.879, 1.527, 22.24], [3.03, 10.352, 18.052], [4.043, 6.776, 21.754], [2.377, 8.359, 16.385], [9.258, 8.528, 23.714], [2.829, 6.722, 18.304], [6.556, 8.387, 16.171], [3.999, 5.03, 23.714], [6.441, 5.026, 23.764], [4.037, 3.283, 21.754], [7.141, 4.834, 17.917], [5.296, 6.777, 23.34], [7.011, 8.715, 18.063], [2.631, 5.028, 22.238], [9.522, 3.289, 19.673], [9.352, 6.849, 19.614], [4.227, 6.766, 19.696], [6.762, 3.277, 21.95], [0.049, 6.777, 23.335], [0.06, 5.171, 19.778], [5.698, 10.443, 17.92], [8.268, 10.33, 18.108], [8.15, 1.559, 20.12], [9.288, 3.276, 21.756], [10.282, 3.28, 16.13], [1.619, 1.457, 18.446], [7.879, 5.027, 22.24], [4.331, 10.28, 19.574], [9.291, 10.275, 21.756], [1.192, 5.027, 23.761], [5.477, 1.499, 19.938], [9.617, 10.214, 19.654], [1.192, 1.526, 23.767], [6.448, 8.528, 23.765], [6.765, 10.276, 21.948], [5.291, 3.277, 23.338], [0.377, 6.707, 15.013], [5.382, 8.378, 19.29], [6.767, 6.778, 21.953], [5.299, 10.275, 23.338], [1.515, 10.277, 21.952], [4.042, 10.274, 21.757], [0.193, 1.481, 19.946], [9.292, 6.778, 21.754], [3.37, 4.521, 15.454], [2.634, 8.528, 22.24], [2.628, 1.527, 22.24], [2.936, 1.577, 20.026], [3.085, 4.887, 20.188], [1.518, 6.779, 21.946], [1.197, 5.174, 16.704], [0.042, 3.276, 23.34], [0.513, 10.314, 18.073], [7.884, 8.527, 22.241], [1.199, 8.525, 23.763], [2.937, 8.634, 20.065], [6.971, 6.703, 14.898], [7.798, 6.826, 18.261], [2.137, 4.205, 11.336], [2.167, 8.351, 11.83], [1.736, 4.916, 18.649], [4.324, 7.384, 14.598], [3.193, 3.243, 17.937], [4.979, 0.324, 14.099], [2.705, 6.477, 15.565], [6.788, 7.787, 12.989], [8.308, 6.731, 11.753], [4.338, 9.464, 15.97], [6.34, 9.761, 12.989], [1.695, 2.347, 16.174], [9.192, 5.129, 16.651], [4.831, 6.907, 12.704], [1.168, 6.083, 12.755], [0.457, 3.156, 18.176], [0.182, 8.452, 19.82]]}, "structure_after_r2SCAN": {"cell_angstrom": [10.5, 10.5, 29.0], "elements": "Si O Si O O O O O O Si O O Si O O O Si O O O Si O O O Si O O O O O Si O Si Si Si Si Si Si O O O O O Si Si O O O Si O O Si O Si Si O O Si O Si O O O O Si O O O O O Si O O Hf O O O O O O O O Hf Hf O Hf O O Hf O O O O O O O O O Hf Hf Hf Hf Hf Hf Hf O Hf O O O O O Hf Hf Hf Hf O O O Hf O O O Hf O O O Hf O O O O O Hf Hf O O O O Hf O Hf O O In O Ca O In O O O In O In Ca In O O In O O O", "tags": "0010100110000100011111110000010100001110001101101101011001100100011011102112212211121121212121122212121112211112112122112222112222121221121212211111111111111111111", "positions_angstrom": [[4.132, 8.754, 5.935], [2.688, 8.373, 5.233], [8.925, 1.592, 14.065], [7.721, 10.191, 6.296], [10.079, 1.759, 15.193], [3.812, 10.216, 6.542], [1.936, 1.716, 6.053], [3.875, 2.785, 10.273], [5.057, 8.846, 11.624], [5.612, 3.394, 6.646], [0.353, 2.418, 8.143], [10.269, 0.332, 6.649], [8.254, 7.881, 8.47], [9.24, 2.913, 10.294], [8.756, 3.938, 7.905], [3.432, 5.638, 8.353], [9.342, 2.672, 8.736], [0.531, 4.279, 14.428], [9.154, 6.26, 13.74], [5.43, 1.152, 9.588], [10.685, 5.73, 13.781], [6.373, 3.5, 10.803], [7.535, 1.973, 14.9], [1.702, 6.345, 10.252], [0.407, 1.832, 6.604], [3.043, 1.366, 8.322], [9.001, 9.326, 8.453], [4.945, 4.82, 6.223], [0.233, 7.231, 5.554], [10.326, 7.828, 11.47], [9.237, 6.753, 5.993], [3.551, 8.018, 9.586], [8.638, 3.799, 6.278], [2.546, 6.866, 8.978], [3.883, 5.871, 6.798], [1.753, 7.31, 6.08], [1.27, 7.264, 11.624], [11.254, 6.225, 16.466], [3.224, 0.006, 10.613], [9.83, 2.774, 5.777], [2.514, 5.866, 5.903], [5.71, 3.415, 8.251], [10.042, 4.884, 11.888], [5.889, 4.187, 12.21], [7.04, 8.724, 6.077], [7.262, 5.42, 16.216], [8.731, 0.138, 13.392], [8.46, 1.379, 8.258], [5.483, 2.799, 9.7], [0.995, 2.695, 11.683], [4.424, 7.41, 6.823], [6.018, 1.854, 14.368], [5.634, 8.903, 5.272], [3.988, 3.067, 16.153], [10.017, 3.252, 11.712], [9.16, 6.843, 7.616], [8.917, 5.226, 5.565], [3.771, 1.204, 9.732], [7.871, 7.296, 9.902], [3.354, 1.25, 6.754], [6.888, 8.104, 7.598], [9.118, 4.899, 19.908], [7.098, 3.296, 5.981], [4.581, 2.198, 6.242], [8.854, 0.055, 7.408], [5.673, 2.963, 13.251], [4.498, 5.064, 12.023], [1.863, 7.658, 7.7], [5.036, 1.908, 15.669], [6.939, 5.351, 12.553], [3.602, 8.953, 10.911], [8.114, 7.74, 5.33], [10.274, 1.537, 23.604], [7.938, 1.5, 18.378], [6.86, 3.168, 17.994], [7.465, 1.535, 23.654], [10.275, 5.039, 23.602], [6.451, 5.253, 19.214], [2.535, 3.286, 21.843], [5.03, 8.536, 23.605], [9.134, 8.624, 19.998], [11.452, 7.278, 17.682], [2.654, 8.642, 18.156], [1.069, 10.284, 23.231], [9.028, 2.679, 12.875], [5.47, 3.323, 19.484], [5.025, 1.542, 23.6], [9.395, 2.952, 17.78], [8.902, 1.537, 22.132], [3.985, 10.366, 17.96], [5.066, 6.785, 21.646], [3.32, 8.366, 16.279], [10.281, 8.538, 23.605], [3.939, 6.667, 18.061], [7.287, 8.48, 16.155], [5.022, 5.04, 23.606], [7.464, 5.035, 23.656], [5.06, 3.293, 21.646], [8.113, 4.872, 17.809], [6.319, 6.786, 23.231], [7.946, 8.742, 17.982], [3.654, 5.037, 22.13], [10.498, 3.316, 19.564], [10.34, 6.867, 19.516], [5.237, 6.773, 19.595], [7.785, 3.286, 21.842], [1.072, 6.786, 23.227], [1.07, 5.199, 19.7], [6.634, 10.484, 17.859], [9.22, 10.331, 18.012], [9.14, 1.584, 20.011], [10.311, 3.285, 21.648], [11.038, 3.221, 16.089], [2.576, 1.476, 18.38], [8.902, 5.037, 22.131], [5.308, 10.311, 19.482], [10.314, 10.285, 21.647], [2.215, 5.037, 23.653], [6.459, 1.529, 19.854], [10.585, 10.22, 19.549], [2.215, 1.535, 23.658], [7.471, 8.538, 23.657], [7.788, 10.285, 21.839], [6.314, 3.287, 23.229], [0.628, 6.843, 15.017], [6.372, 8.403, 19.256], [7.79, 6.788, 21.845], [6.322, 10.285, 23.23], [2.538, 10.287, 21.843], [5.065, 10.283, 21.648], [1.177, 1.499, 19.844], [10.315, 6.788, 21.645], [4.348, 4.432, 15.443], [3.657, 8.538, 22.131], [3.651, 1.537, 22.132], [3.927, 1.573, 19.933], [4.047, 4.914, 20.049], [2.541, 6.788, 21.837], [2.126, 5.314, 16.485], [1.065, 3.285, 23.231], [1.478, 10.321, 17.97], [8.906, 8.537, 22.132], [2.221, 8.535, 23.654], [3.913, 8.591, 19.927], [7.475, 6.874, 14.814], [8.743, 6.875, 18.177], [2.384, 4.276, 11.462], [2.468, 8.336, 11.888], [2.686, 4.947, 18.48], [5.305, 7.239, 14.52], [4.108, 3.174, 17.845], [5.716, 0.34, 13.843], [3.924, 6.42, 15.814], [7.317, 7.862, 12.798], [8.677, 6.54, 11.635], [5.196, 9.667, 15.91], [7.044, 9.814, 12.679], [2.503, 2.365, 16.062], [10.142, 5.09, 16.858], [5.39, 6.954, 12.467], [1.485, 6.145, 12.8], [1.439, 3.212, 18.095], [1.176, 8.487, 19.754]]}, "run_times": ["melt and quench of 2 cells with the learned potential PET-MAD, 64 runs (163 atoms): 2,152 to 5,158 s each on 4 vCPUs (AMD EPYC, Intel Xeon).", "r²SCAN relaxation, 127 runs (163 atoms): 127 to 1,056 s each on 16 vCPUs (AMD EPYC, Intel Xeon).", "HSE06 single point, 4 runs (163 atoms): 449 to 488 s each on 16 vCPUs (AMD EPYC)."]}